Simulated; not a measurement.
{"title": "The residual resistivity of Cu (fcc) with Hf on sites of Cu, 2.9 for each 100 of all its sites", "composition, at.%": {"Cu": 97.1, "Hf": 2.9}, "the perfect crystal": "Cu (fcc), Fm-3m (225)", "series": ["The residual resistivity of Cu (fcc) with Hf on sites of Cu", "The residual resistivity of Cu (fcc) with defects, about 3 for each 100 of all the crystal's sites", "The residual resistivity of metals with Hf on sites of the host, about 3 for each 100 of all the crystal's sites"], "method": "The Kubo–Greenwood formula, summed by our own script on the levels and velocities of plane-wave PAW DFT in VASP 6.6.1, in r²SCAN, PBEsol and LDA, all on structures that PBEsol relaxed at 400 eV on 2×2×2 k-points. Each method has one self-consistent run on each cell, on 8 other inequivalent k-points, at 400 eV, with a Gaussian smearing of 0.1 eV and the PBE PAW datasets Cu and Hf_pv. The runs have no spin, and no moments were tried. A periodic cell conducts perfectly by itself, so each one's conductivity, as a mean over directions, was summed with an added scattering rate η of 0.1 to 0.5 eV (a Lorentzian's half width), and fitted to 1/(ρ + aη) + cη. The result is the cells' mean ρ, and the extrapolation is our own. The atoms are at rest, so it leaves out phonons, as well as grain boundaries, surfaces, spin–orbit coupling and localisation beyond the cell.", "structures found by": "Three supercells of different shapes each had 208 Cu sites. In each, 6 random Cu atoms were replaced by Hf. Each cell was shaken and relaxed on the learned potential PET-MAD, and PBEsol then relaxed its atoms and its cell. The disorder is frozen in, and wasn't annealed. We didn't calculate whether the crystal would hold so much, or would hold it in this form, so a real film may instead have other defects, clusters or a second phase.", "our tests": "We compared about 680 of our results with about 3 defects for each 100 sites, in PBEsol, with the dilute limit by another method and program, which they needn't match exactly. In hosts with ample carriers, about 530 defects with no spin gave a median of 0.99 times that limit, with four fifths between 0.78 and 1.22 times, and all between 0.3 and 2.5. Another 70 weak scatterers, whose limit is under 5 µΩ·cm, gave 0.8 to 2.3 times, and 34 that were run with spin 0.2 to 1.9. In semimetals and other hosts with few carriers, 46 gave 0.1 to 3.3 times. That leaves out the cases that we call unresolved and ten whose guests lay in another place, and no larger amount was compared. The functionals share these errors, so their spread is no bound on them.", "lab check": "This method narrowly passed its lab check on crystals. r²SCAN (or PBEsol, for three with moments) was off by a factor of 1.32 on average, where our limit for passing is 1.35, against the measured residual resistivities of 21 crystals with 2 to 26% of vacancies or solutes. It gave 0.6 to 1.3 times the measured value, but 3.5 times for one nitride whose perfect crystal is unstable. It put in the right order all ten pairs that differ only in amount, and whose measured values differ by over 20%. None had interstitials or exchanged atoms, and none was of NiAl, TiN, Ru, Mo, Rh or Ir.", "results": {"r²SCAN": {"the residual resistivity, in µΩ·cm": 25.1, "the same from each cell alone, µΩ·cm": [30.5, 22.2, 22.7], "the same from η of 0.2 to 0.6 eV, µΩ·cm": 26.8, "the same for the perfect crystal, which should give zero, µΩ·cm": 0.0, "states at the Fermi level, per eV and atom": 0.31, "the perfect crystal's states there": 0.29}, "PBEsol": {"the residual resistivity, in µΩ·cm": 25.7, "the same from each cell alone, µΩ·cm": [31.1, 23.0, 23.0], "the same from η of 0.2 to 0.6 eV, µΩ·cm": 27.3, "the same for the perfect crystal, which should give zero, µΩ·cm": 0.0, "states at the Fermi level, per eV and atom": 0.33, "the perfect crystal's states there": 0.31}, "LDA": {"the residual resistivity, in µΩ·cm": 26.0, "the same from each cell alone, µΩ·cm": [31.3, 23.1, 23.6], "the same from η of 0.2 to 0.6 eV, µΩ·cm": 27.7, "the same for the perfect crystal, which should give zero, µΩ·cm": 0.0, "states at the Fermi level, per eV and atom": 0.33, "the perfect crystal's states there": 0.31}}, "the methods' range, as % of their mean": 4, "the resistivity over the number of defects for each 100 of all the sites, µΩ·cm": {"r²SCAN": 8.7, "PBEsol": 8.9, "LDA": 9.0}, "each element's rough share of the states at the Fermi level within the atoms' spheres, in r²SCAN, %": {"Cu": 92, "Hf": 8}, "the relaxed cells, in PBEsol": {"density, g/cm³": 9.58, "the perfect crystal's density, g/cm³": 9.37, "swelling over the perfect crystal with as many sites, % by volume (unsure by 0.5 points or more)": 2.9, "the largest principal strain of any cell against the perfect crystal, at equal volumes, % (unsure by up to 2 points)": 1.2, "rms move of the atoms from their sites, Å": 0.08, "shortest and typical distance from an atom of the first element to the nearest of the second, Å": {"Hf–Hf": [2.85, 4.0], "Hf–Cu": [2.51, 2.58], "Cu–Cu": [2.42, 2.49]}}, "the first cell": {"vectors, Å": [[3.57, -8.987, 9.003], [3.577, -7.199, -10.815], [12.536, 5.408, 0.0]], "atoms, Å": [["Cu", 16.17, -3.54, -8.96], ["Cu", 16.15, -5.44, -7.09], ["Cu", 16.1, -7.23, -5.36], ["Cu", 14.33, -10.8, -3.6], ["Cu", 16.12, -8.98, -3.58], ["Cu", 17.88, -7.18, -3.58], ["Cu", 14.39, -12.45, -1.75], ["Cu", 16.17, -10.72, -1.79], ["Cu", 17.92, -8.95, -1.77], ["Cu", 10.82, -5.35, -8.98], ["Cu", 12.53, -3.51, -8.98], ["Cu", 14.35, -1.78, -8.98], ["Cu", 9.02, -9.02, -7.12], ["Cu", 10.77, -7.21, -7.13], ["Cu", 12.47, -5.41, -7.12], ["Cu", 14.32, -3.58, -7.15], ["Cu", 8.94, -10.81, -5.4], ["Cu", 10.76, -9.01, -5.35], ["Cu", 12.53, -7.22, -5.35], ["Cu", 14.3, -5.41, -5.4], ["Cu", 16.08, -3.61, -5.35], ["Cu", 8.96, -12.57, -3.62], ["Cu", 10.7, -10.76, -3.59], ["Cu", 12.54, -9.01, -3.57], ["Cu", 14.32, -7.2, -3.59], ["Cu", 16.09, -5.39, -3.6], ["Cu", 8.82, -14.23, -1.78], ["Cu", 10.73, -12.61, -1.79], ["Cu", 12.52, -10.77, -1.79], ["Cu", 14.33, -8.98, -1.8], ["Cu", 16.11, -7.18, -1.8], ["Cu", 14.32, -10.71, 0.01], ["Cu", 16.13, -8.96, 0.0], ["Cu", 17.89, -7.15, 0.01], ["Cu", 5.32, -7.09, -8.92], ["Cu", 7.2, -5.28, -8.87], ["Cu", 8.99, -3.53, -8.96], ["Cu", 5.29, -9.03, -7.1], ["Cu", 7.18, -7.15, -7.18], ["Cu", 9.01, -5.37, -7.17], ["Cu", 10.75, -3.58, -7.19], ["Cu", 12.52, -1.78, -7.21], ["Cu", 14.31, 0.01, -7.18], ["Cu", 5.38, -10.83, -5.34], ["Cu", 7.16, -9.01, -5.45], ["Cu", 8.95, -7.2, -5.39], ["Cu", 10.71, -5.42, -5.36], ["Cu", 12.5, -3.61, -5.39], ["Cu", 14.28, -1.84, -5.43], ["Cu", 7.18, -10.8, -3.6], ["Cu", 8.92, -8.99, -3.61], ["Cu", 10.73, -7.21, -3.59], ["Cu", 12.52, -5.4, -3.6], ["Cu", 14.29, -3.59, -3.6], ["Cu", 7.1, -12.5, -1.79], ["Cu", 8.95, -10.79, -1.79], ["Cu", 10.73, -9.0, -1.8], ["Cu", 12.52, -7.19, -1.81], ["Cu", 14.31, -5.39, -1.82], ["Cu", 16.11, -3.59, -1.81], ["Cu", 7.11, -14.33, 0.05], ["Cu", 8.93, -12.54, 0.03], ["Cu", 10.74, -10.77, 0.0], ["Cu", 12.5, -8.96, -0.03], ["Cu", 14.31, -7.17, -0.03], ["Cu", 16.1, -5.36, -0.02], ["Cu", 12.56, -10.75, 1.78], ["Cu", 14.29, -8.94, 1.74], ["Cu", 16.1, -7.15, 1.74], ["Cu", 3.56, -7.2, -7.16], ["Cu", 5.38, -5.35, -7.19], ["Cu", 7.19, -3.54, -7.17], ["Cu", 5.39, -7.21, -5.42], ["Cu", 7.18, -5.38, -5.4], ["Cu", 8.97, -3.6, -5.41], ["Cu", 10.73, -1.8, -5.43], ["Cu", 12.44, 0.02, -5.48], ["Cu", 5.4, -9.03, -3.61], ["Cu", 7.15, -7.22, -3.63], ["Cu", 8.92, -5.44, -3.6], ["Cu", 10.69, -3.66, -3.61], ["Cu", 12.43, -1.88, -3.61], ["Cu", 5.34, -10.76, -1.8], ["Cu", 7.16, -9.0, -1.81], ["Cu", 8.96, -7.23, -1.81], ["Cu", 10.71, -5.41, -1.81], ["Cu", 12.5, -3.64, -1.8], ["Cu", 14.3, -1.87, -1.77], ["Cu", 7.15, -10.76, 0.01], ["Cu", 8.95, -8.99, 0.0], ["Cu", 10.73, -7.19, -0.01], ["Cu", 12.5, -5.39, -0.02], ["Cu", 14.31, -3.62, 0.0], ["Cu", 7.15, -12.55, 1.81], ["Cu", 8.95, -10.76, 1.81], ["Cu", 10.75, -8.97, 1.79], ["Cu", 12.52, -7.16, 1.77], ["Cu", 14.29, -5.37, 1.75], ["Cu", 16.12, -3.58, 1.77], ["Cu", 12.57, -8.96, 3.55], ["Cu", 14.33, -7.15, 3.52], ["Cu", 16.05, -5.35, 3.52], ["Cu", 3.62, -5.43, -5.49], ["Cu", 5.41, -3.59, -5.45], ["Cu", 7.23, -1.79, -5.46], ["Cu", 3.62, -7.26, -3.62], ["Cu", 5.39, -5.43, -3.65], ["Cu", 7.19, -3.61, -3.63], ["Cu", 8.97, -1.82, -3.64], ["Cu", 10.74, -0.01, -3.62], ["Cu", 12.41, 1.86, -3.63], ["Cu", 5.39, -7.22, -1.82], ["Cu", 7.19, -5.47, -1.82], ["Cu", 8.91, -3.63, -1.81], ["Cu", 10.7, -1.89, -1.82], ["Cu", 12.4, -0.05, -1.77], ["Cu", 5.37, -8.98, -0.02], ["Cu", 7.17, -7.22, -0.01], ["Cu", 8.95, -5.42, -0.01], ["Cu", 10.7, -3.6, -0.01], ["Cu", 12.49, -1.85, -0.02], ["Cu", 14.28, -0.05, -0.05], ["Cu", 5.36, -10.74, 1.77], ["Cu", 7.16, -8.98, 1.8], ["Cu", 8.98, -7.2, 1.8], ["Cu", 10.73, -5.37, 1.79], ["Cu", 12.51, -3.57, 1.77], ["Cu", 14.34, -1.83, 1.77], ["Cu", 7.15, -10.76, 3.61], ["Cu", 8.96, -8.97, 3.57], ["Cu", 10.77, -7.15, 3.59], ["Cu", 12.54, -5.34, 3.55], ["Cu", 14.31, -3.56, 3.56], ["Cu", 12.63, -7.14, 5.31], ["Cu", 14.3, -5.3, 5.37], ["Cu", 16.08, -3.56, 5.35], ["Cu", 17.86, -7.13, 3.51], ["Cu", 3.66, -3.65, -3.75], ["Cu", 5.47, -1.81, -3.72], ["Cu", 7.24, -0.01, -3.71], ["Cu", 3.63, -5.42, -1.81], ["Cu", 5.48, -3.7, -1.84], ["Cu", 7.17, -1.79, -1.85], ["Cu", 8.98, -0.05, -1.83], ["Cu", 10.69, 1.82, -1.78], ["Cu", 12.51, 3.64, -1.84], ["Cu", 3.58, -7.2, -0.03], ["Cu", 5.41, -5.44, 0.0], ["Cu", 7.18, -3.64, -0.02], ["Cu", 8.88, -1.82, -0.01], ["Cu", 10.66, -0.08, -0.02], ["Cu", 12.52, 1.77, -0.05], ["Cu", 5.35, -7.2, 1.77], ["Cu", 7.21, -5.44, 1.78], ["Cu", 8.92, -3.6, 1.79], ["Cu", 10.68, -1.79, 1.79], ["Cu", 12.53, -0.15, 1.79], ["Cu", 5.35, -8.98, 3.58], ["Cu", 7.13, -7.17, 3.54], ["Cu", 8.96, -5.36, 3.56], ["Cu", 10.73, -3.54, 3.55], ["Cu", 12.53, -1.81, 3.61], ["Cu", 14.3, -0.04, 3.62], ["Cu", 5.26, -10.82, 5.3], ["Cu", 7.13, -8.94, 5.35], ["Cu", 8.92, -7.14, 5.27], ["Cu", 10.76, -5.27, 5.3], ["Cu", 12.54, -3.54, 5.39], ["Cu", 14.32, -1.77, 5.4], ["Cu", 12.63, -5.27, 7.2], ["Cu", 14.38, -3.5, 7.2], ["Cu", 1.67, -3.65, -1.78], ["Cu", 5.42, 0.0, -1.94], ["Cu", 3.56, -3.76, 0.0], ["Cu", 5.44, -1.85, -0.01], ["Cu", 7.12, 0.0, 0.01], ["Cu", 8.95, 1.83, 0.02], ["Cu", 10.8, 3.68, -0.01], ["Cu", 3.55, -5.43, 1.82], ["Cu", 5.43, -3.73, 1.81], ["Cu", 7.11, -1.85, 1.83], ["Cu", 8.86, -0.07, 1.83], ["Cu", 3.57, -7.19, 3.59], ["Cu", 5.37, -5.42, 3.6], ["Cu", 7.17, -3.61, 3.6], ["Cu", 8.92, -1.81, 3.63], ["Cu", 10.72, -0.09, 3.69], ["Cu", 5.35, -7.16, 5.37], ["Cu", 7.16, -5.34, 5.34], ["Cu", 8.94, -3.57, 5.4], ["Cu", 10.73, -1.83, 5.46], ["Cu", 5.28, -8.91, 7.12], ["Cu", 7.2, -7.08, 7.06], ["Cu", 8.9, -5.28, 7.19], ["Cu", 1.69, -1.8, 0.01], ["Cu", 5.49, 1.99, 0.09], ["Cu", 1.65, -3.72, 1.82], ["Cu", 5.47, 0.06, 1.9], ["Cu", 3.55, -3.72, 3.69], ["Cu", 3.57, -5.44, 5.44], ["Cu", 3.56, -7.13, 7.22], ["Cu", 7.18, -16.13, -1.79], ["Hf", 14.27, -0.01, -3.63], ["Hf", 10.77, -7.1, 7.13], ["Hf", 3.55, -1.91, -1.87], ["Hf", 10.77, 1.78, 1.86], ["Hf", 3.61, 0.25, 0.0], ["Hf", 3.56, -1.91, 1.87]]}, "run_times": ["relaxations with the learned potential PET-MAD, and not DFT, 4 runs (208 atoms): 35 to 42 s each on 4 vCPUs (AMD EPYC).", "PBEsol relaxation, in VASP, 4 runs (208 atoms): 903 to 7,679 s each on 32 vCPUs (AMD EPYC, Intel Xeon).", "r²SCAN single point with optical matrix elements, in VASP, 6 runs (208 atoms): 2,275 to 6,630 s each on 32 vCPUs (AMD EPYC, Intel Xeon).", "PBEsol single point with optical matrix elements, in VASP, 6 runs (208 atoms): 2,152 to 6,541 s each on 32 vCPUs (AMD EPYC, Intel Xeon).", "LDA single point with optical matrix elements, in VASP, 6 runs (208 atoms): 2,284 to 4,919 s each on 32 vCPUs (AMD EPYC, Intel Xeon)."]}